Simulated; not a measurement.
{"formula": "FeO", "space_group": "R-3m", "property": "a calculation that gave no result", "of": "relaxed structure and ground state", "method": {"name": "PBE0", "program": "dft", "in_general": "The crystal is relaxed with density functional theory in a plane-wave PAW code, using PBE0, a hybrid functional with a quarter of exact exchange, with spin. DFT starts from a learned potential's guess (PET-MAD or PET-OMat) where that lies near the starting structure, and from the starting structure too where the guess goes far. A few collinear magnetic orders are tried wherever a moment survives, and the relaxation keeps the starting symmetry unless such an order lowers it. All this is at 0 K, for perfectly ordered crystals, without zero-point energy, spin–orbit coupling, a Hubbard U or long-range dispersion forces. Here r²SCAN relaxes each crystal first and searches its magnetic orders. PBE0 then relaxes it again on a coarser k-mesh, and its energy is corrected to the usual mesh by the change that r²SCAN shows between the two. In HSE06, where we tested it, that leaves an error of about 2 meV per atom in an insulator, and up to 20 in a metal. Where both functionals give a crystal no moments and a gap of over 0.15 eV, and r²SCAN shows that the coarser mesh displaces its structure, that is corrected in the same way.", "caveats": ["Real wüstite lacks some of its Fe. This is ideal FeO, starting from the slightly rhombohedral cell that was measured at 10 K."]}, "notes": ["Its times may leave out other runs that it had begun."], "structure": {"relaxed_in": null, "starting_structure": "a measured one from the Crystallography Open Database", "before_relaxation": {"space_group": "R-3m", "cell": {"a": 3.037, "c": 7.553}, "sites": [["Fe", "3a", 0, 0, 0], ["O", "3b", 0, 0, 0.5]]}}, "notes_on_the_results": {"notes": ["It was stopped before it finished."]}, "run_times": {"this_calculation": ["r²SCAN single point, 14 runs: from 3 s (2 atoms, 1,024 k-points, spin-polarised, light settings) to 4.4 min (8 atoms, 128 k-points, spin-polarised) on 4 vCPUs (Intel Xeon), summing to 9.6 min.", "r²SCAN single point (8 atoms, 3,456 k-points, spin-polarised): 56 s on 16 vCPUs (Intel Xeon).", "r²SCAN relaxation (2 atoms, 16×16×16 k-mesh, spin-polarised, 13 steps): 5.4 min on 4 vCPUs (Intel Xeon).", "r²SCAN relaxation, 6 runs (spin-polarised): from 33 s (4 atoms, 864 k-points, 11 steps) to 8.8 min (8 atoms, 432 k-points, 18 steps) on 16 vCPUs, summing to 30 min.", "r²SCAN relaxation, 3 runs (8 atoms, spin-polarised): from 3.5 min (3,456 k-points, 2 steps) to 14 min (3,456 k-points, 14 steps) on 32 vCPUs, summing to 21 min.", "r²SCAN relaxation, with its SCF unconverged, 4 runs (8 atoms, spin-polarised): from 45 s (432 k-points, 5 steps) to 19 min (3,456 k-points, 6 steps) on 16 vCPUs, summing to 29 min.", "r²SCAN+U single point, 21 runs: from 2 s (2 atoms, 7×7×7 k-mesh, light settings) to 23 s (2 atoms, 8×8×8 k-mesh, spin-polarised) on 4 vCPUs (AMD EPYC), summing to 2.1 min.", "r²SCAN+U search for the lowest filling of the orbitals, 2 runs (spin-polarised, light settings): 3 s (4 atoms, 64 k-points) and 6 s (2 atoms, 5×5×5 k-mesh) on 4 vCPUs (AMD EPYC).", "PBE0 single point, unfinished, 2 runs (8 atoms, 1,024 k-points, spin-polarised): 5.0 to 20 h each on 16 vCPUs (Intel Xeon).", "PBEsol+U single point, 8 runs (spin-polarised): from 1 s (2 atoms, 5×5×5 k-mesh) to 5 s (8 atoms, 36 k-points) on 4 vCPUs (AMD EPYC), summing to 18 s.", "PBEsol+U search for the lowest filling of the orbitals, 3 runs (spin-polarised, light settings): from 5 s (2 atoms, 5×5×5 k-mesh) to 49 s (8 atoms, 36 k-points) on 4 vCPUs (AMD EPYC), summing to 74 s.", "PBE0 single point, 4 runs (spin-polarised): from 4.2 min (2 atoms, 16×16×16 k-mesh) to 14 min (4 atoms, 2,048 k-points) on 16 vCPUs, summing to 30 min.", "Together these used 436 vCPU-hours."]}}